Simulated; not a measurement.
{"material": "amorphous SiO₂/largely crystalline HfO₂ with an oxide layer of 50% Al and 50% Lu", "family": "dipole layers between amorphous silica and largely crystalline hafnia", "design": {"dopant": "Al", "codopant": "Lu", "share": 50}, "added_cations_1e14_per_cm2": {"Al": 3.63, "Lu": 3.63}, "method": "Learned potentials made this structure. NEP89 quenched the two films, and PET-MAD relaxed them, and then, with every mass set to 25 u, melted the middle of the stack at 5000 K, held it at 3200 K for 4.5 ps, cooled it to 1400 K in 9 ps and then to 100 K, and relaxed it. r²SCAN at 500 eV (PAW, Γ point, dipole correction) then relaxed it for up to 12 steps, towards 0.12 eV/Å. Atoms tagged 0 stayed where the potentials put them, and those tagged 2 moved as one body. The undoped stacks' and crystalline oxides' values were calculated beforehand in the DFT code, with the same PAW files. A threshold shift is the vacuum step of a blank, which is the same stack with a layer of HfO₂, less this stack's.", "check_against_measurements": "This method missed its check: for six elements, differences between mean shifts were 0.32 V off, where 0.25 was allowed and predicting no change gives 0.44. That supports a large change's direction, and not its size. The other quantities are unchecked. Measured with Al alone, in other stacks: +40 mV for each 10¹⁴/cm² (Suarez-Segovia et al., IEEE Electron Device Letters), and +0.12 V for 0.56 nm of its oxide (Zheng et al., IEEE Transactions on Electron Devices, 2022). No measured shift was compared for Lu.", "limits": "There is no silicon channel, gate metal or fixed charge, and the layer was put at the interface by hand. The potentials have no explicit long-range electrostatics. PET-MAD's energies favour large dipoles more than r²SCAN's do, so it probably exaggerates differences between layers. The slab's free faces can set its gap. The melt's height is fixed by an assumed volume for each oxide, which the added thickness mostly repeats.", "note": "This is one small glass. Its step scatters from glass to glass by 0.6 to 1.2 V, depending on the layer, so only the mean of many is a prediction. A state's shares are as the DFT code divides it among the atoms, and another division would give other shares.", "zero_of_the_shifts": "The blank only adds HfO₂ to HfO₂, which should shift nothing, yet its vacuum step lies 0.26 ± 0.05 V from that of the stack with no layer, for an unknown cause. So the zero of these shifts is unsure by about that much, and those from the blank were mostly more negative than the measured ones. This layer's mean shift is negative from the blank and positive from the stack with no layer, so the calculation doesn't show which way it moves a threshold.", "threshold_shift_of_all_cells_V": {"mean": -0.135, "standard_error": 0.084, "cells": 128, "mean_from_the_stack_with_no_layer": 0.13}, "r2SCAN": {"vacuum_step_hafnia_less_silica_eV": -1.416, "slab_gap_eV": 3.991, "highest_filled_state_shares": {"O": 0.92, "Si": 0.01, "Hf": 0.02, "Al": 0.01, "Lu": 0.05}, "lowest_empty_state_shares": {"O": 0.4, "Si": 0.0, "Hf": 0.6, "Al": 0.0, "Lu": 0.0}, "threshold_shift_V": -0.274, "largest_force_left_eV_per_angstrom": 0.057, "dopants": {"Al": {"effective_coordination_number": 4.12, "oxygen_bond_angstrom": 1.79, "share_of_its_oxygens_on_Si": 0.5, "share_of_its_oxygens_on_Hf": 0.44}, "Lu": {"effective_coordination_number": 5.12, "oxygen_bond_angstrom": 2.202, "share_of_its_oxygens_on_Si": 0.53, "share_of_its_oxygens_on_Hf": 0.53}}, "Si_O_Si_bridges": 40, "oxygens_on_one_Si": 16, "O_O_bonds": 0}, "structure_from_the_learned_potentials": {"cell_angstrom": [10.5, 10.5, 29.0], "elements": "O O O O O O O O O Si O O Si Si O Si Si Si O O O O O O O Si O O O O O Si O O O O O O O O O O Si Si Si O Si O O O Si O O O Si Si O O Si Si Si O Si O Si Si O O Si O Si Si O Hf O O O O O O O Hf Hf O O O Hf Hf O Hf O O O Hf Hf O Hf O O O Hf O O O O O O Hf O O O O Hf O O Hf O Hf Hf O O O O Hf O Hf O O O O O Hf O Hf Hf O Hf Hf O Hf O Hf O O O O O O Al O Lu O Al Al O Al O O Lu O O Lu O Lu", "tags": "10010001001010111010110111011000110111100011001000000010111011111011000022212112122111212112221111111212121121222111112212211211122222122122212211111111111111111111", "positions_angstrom": [[2.244, 2.174, 10.832], [7.977, 2.748, 7.086], [0.426, 9.484, 7.669], [0.676, 7.761, 10.995], [2.584, 2.646, 5.959], [4.185, 0.449, 6.42], [9.515, 9.741, 5.482], [1.338, 5.598, 9.963], [2.039, 4.202, 7.985], [7.746, 1.691, 8.282], [0.319, 10.032, 12.339], [6.371, 1.012, 7.825], [2.576, 0.988, 9.73], [0.568, 9.525, 6.042], [5.243, 3.834, 13.567], [5.296, 5.116, 9.922], [0.092, 6.258, 10.791], [9.56, 9.828, 8.456], [6.616, 10.361, 10.425], [1.297, 8.131, 5.545], [8.99, 6.167, 10.224], [4.158, 0.683, 9.853], [8.597, 4.931, 5.845], [8.56, 8.872, 12.925], [7.603, 2.176, 9.822], [2.003, 2.731, 12.382], [0.085, 3.268, 6.457], [6.274, 7.717, 12.853], [5.564, 6.429, 10.824], [8.351, 9.051, 7.701], [9.152, 0.88, 8.286], [5.559, 10.349, 7.078], [2.208, 4.292, 12.713], [10.326, 5.684, 12.318], [2.138, 6.81, 7.72], [1.781, 10.14, 10.2], [9.7, 9.532, 10.014], [7.196, 4.457, 11.893], [0.552, 2.217, 12.906], [9.245, 4.48, 8.429], [2.243, 1.184, 8.111], [7.773, 6.522, 7.796], [5.021, 7.573, 11.847], [2.983, 7.8, 14.15], [9.147, 3.828, 6.92], [1.614, 5.299, 5.662], [5.901, 3.55, 12.128], [8.038, 7.598, 5.459], [1.598, 0.23, 5.709], [6.657, 4.666, 9.056], [1.607, 3.85, 6.467], [4.051, 5.562, 8.979], [10.165, 6.702, 6.825], [6.602, 9.758, 5.938], [7.241, 1.21, 11.081], [1.216, 6.734, 6.385], [2.563, 9.342, 14.269], [0.34, 4.634, 15.01], [5.161, 9.907, 9.847], [2.69, 1.112, 6.542], [8.224, 7.292, 16.41], [1.672, 6.876, 14.221], [9.284, 10.285, 12.934], [3.699, 7.343, 12.722], [0.562, 9.347, 10.877], [8.066, 5.465, 8.976], [4.869, 3.892, 10.885], [8.528, 0.878, 12.002], [8.619, 6.443, 6.423], [5.19, 9.317, 8.31], [2.451, 5.576, 8.733], [8.099, 9.102, 6.089], [5.531, 3.751, 21.724], [4.061, 7.252, 23.111], [2.766, 2.005, 23.486], [3.762, 5.344, 18.562], [5.208, 9.001, 23.536], [4.501, 7.748, 18.268], [1.42, 3.719, 17.884], [8.061, 3.753, 21.534], [7.926, 2.06, 15.74], [6.648, 5.501, 22.014], [1.397, 2.004, 22.011], [1.554, 1.985, 19.834], [6.958, 5.526, 19.914], [9.667, 8.002, 16.666], [1.398, 9.003, 22.009], [3.964, 3.277, 14.902], [10.459, 2.001, 23.538], [5.596, 1.778, 18.124], [7.167, 7.797, 17.598], [2.766, 9.006, 23.483], [2.765, 5.507, 23.485], [4.061, 0.251, 23.114], [8.317, 3.831, 19.351], [6.934, 0.15, 17.751], [2.691, 3.844, 19.385], [5.846, 5.06, 16.026], [4.051, 7.47, 15.342], [3.994, 2.262, 19.21], [2.852, 0.392, 19.415], [2.811, 7.253, 21.526], [1.889, 9.004, 19.799], [5.206, 5.5, 23.536], [9.446, 8.89, 19.434], [8.015, 5.504, 23.49], [3.139, 4.789, 15.824], [7.519, 4.018, 16.174], [0.281, 3.754, 21.724], [1.456, 7.256, 17.853], [0.282, 7.254, 21.723], [10.46, 9.003, 23.536], [9.312, 7.253, 23.116], [1.525, 0.187, 17.902], [6.823, 1.753, 19.902], [4.373, 6.094, 16.685], [9.612, 0.382, 14.407], [0.33, 8.998, 18.02], [4.06, 3.75, 23.114], [8.061, 0.253, 21.532], [9.438, 5.587, 19.243], [8.017, 2.005, 23.491], [8.063, 7.252, 21.532], [0.303, 1.995, 17.827], [1.686, 5.539, 19.989], [6.648, 2.003, 22.016], [4.598, 10.378, 18.571], [9.444, 0.209, 17.467], [9.393, 3.532, 17.397], [2.811, 0.253, 21.528], [5.533, 0.253, 21.724], [9.314, 0.251, 23.115], [0.282, 0.253, 21.72], [1.396, 5.504, 22.01], [2.825, 7.122, 19.331], [5.208, 2.002, 23.541], [6.649, 9.002, 22.014], [8.255, 0.263, 19.386], [5.535, 7.252, 21.723], [9.311, 3.752, 23.118], [8.017, 9.005, 23.489], [8.13, 7.079, 19.468], [2.808, 3.753, 21.53], [10.458, 5.503, 23.539], [8.294, 4.343, 14.36], [6.816, 8.982, 19.856], [2.955, 1.992, 13.576], [8.506, 5.751, 16.829], [7.211, 8.619, 14.013], [0.772, 1.829, 15.872], [0.233, 5.355, 17.04], [4.635, 8.814, 10.883], [8.086, 0.367, 16.175], [5.808, 9.023, 18.336], [4.831, 2.249, 16.329], [1.126, 5.371, 13.621], [6.808, 3.465, 18.068], [7.135, 9.763, 15.256], [1.41, 0.514, 14.256], [7.769, 7.174, 14.871], [9.362, 1.984, 19.444], [9.784, 2.76, 14.56], [6.183, 1.949, 12.037], [8.157, 5.887, 12.966]]}, "structure_after_r2SCAN": {"cell_angstrom": [10.5, 10.5, 29.0], "elements": "O O O O O O O O O Si O O Si Si O Si Si Si O O O O O O O Si O O O O O Si O O O O O O O O O O Si Si Si O Si O O O Si O O O Si Si O O Si Si Si O Si O Si Si O O Si O Si Si O Hf O O O O O O O Hf Hf O O O Hf Hf O Hf O O O Hf Hf O Hf O O O Hf O O O O O O Hf O O O O Hf O O Hf O Hf Hf O O O O Hf O Hf O O O O O Hf O Hf Hf O Hf Hf O Hf O Hf O O O O O O Al O Lu O Al Al O Al O O Lu O O Lu O Lu", "tags": "10010001001010111010110111011000110111100011001000000010111011111011000022212112122111212112221111111212121121222111112212211211122222122122212211111111111111111111", "positions_angstrom": [[2.228, 2.137, 10.747], [7.977, 2.748, 7.086], [0.426, 9.484, 7.669], [0.699, 7.696, 10.947], [2.584, 2.646, 5.959], [4.185, 0.449, 6.42], [9.515, 9.741, 5.482], [1.346, 5.544, 9.956], [2.039, 4.202, 7.985], [7.746, 1.691, 8.282], [0.312, 9.899, 12.307], [6.371, 1.012, 7.825], [2.589, 0.936, 9.702], [0.568, 9.525, 6.042], [5.202, 3.752, 13.407], [5.286, 5.052, 9.887], [0.106, 6.201, 10.774], [9.56, 9.828, 8.456], [6.62, 10.249, 10.411], [1.297, 8.131, 5.545], [8.988, 6.138, 10.239], [4.167, 0.638, 9.864], [8.597, 4.931, 5.845], [8.557, 8.662, 12.77], [7.608, 2.102, 9.843], [1.991, 2.605, 12.306], [0.085, 3.268, 6.457], [6.141, 7.65, 12.808], [5.578, 6.333, 10.811], [8.351, 9.051, 7.701], [9.152, 0.88, 8.286], [5.559, 10.349, 7.078], [2.208, 4.151, 12.684], [10.364, 5.58, 12.274], [2.138, 6.81, 7.72], [1.804, 10.079, 10.174], [9.709, 9.493, 10.002], [7.192, 4.283, 11.733], [0.548, 2.054, 12.796], [9.245, 4.48, 8.429], [2.243, 1.184, 8.111], [7.773, 6.522, 7.796], [4.943, 7.47, 11.775], [2.988, 7.622, 14.037], [9.147, 3.828, 6.92], [1.614, 5.299, 5.662], [5.879, 3.416, 11.997], [8.038, 7.598, 5.459], [1.598, 0.23, 5.709], [6.657, 4.666, 9.056], [1.607, 3.85, 6.467], [4.051, 5.562, 8.979], [10.165, 6.702, 6.825], [6.602, 9.758, 5.938], [7.242, 1.093, 11.068], [1.216, 6.734, 6.385], [2.641, 9.181, 14.142], [0.325, 4.437, 14.906], [5.146, 9.847, 9.851], [2.69, 1.112, 6.542], [8.253, 6.995, 16.21], [1.652, 6.744, 14.192], [9.257, 10.081, 12.87], [3.589, 7.147, 12.567], [0.585, 9.276, 10.826], [8.066, 5.465, 8.976], [4.848, 3.77, 10.762], [8.505, 0.741, 12.02], [8.619, 6.443, 6.423], [5.19, 9.317, 8.31], [2.451, 5.576, 8.733], [8.099, 9.102, 6.089], [5.601, 3.371, 21.461], [4.131, 6.871, 22.848], [2.836, 1.624, 23.223], [3.843, 5.011, 18.345], [5.278, 8.621, 23.274], [4.549, 7.424, 18.071], [1.493, 3.385, 17.674], [8.131, 3.372, 21.271], [7.958, 1.815, 15.567], [6.718, 5.121, 21.752], [1.467, 1.624, 21.748], [1.622, 1.617, 19.581], [7.014, 5.169, 19.652], [9.708, 7.657, 16.479], [1.468, 8.623, 21.746], [3.98, 3.096, 14.743], [10.529, 1.621, 23.275], [5.673, 1.426, 17.856], [7.18, 7.519, 17.352], [2.836, 8.626, 23.221], [2.835, 5.127, 23.222], [4.131, -0.129, 22.851], [8.364, 3.454, 19.11], [7.019, -0.166, 17.526], [2.797, 3.491, 19.128], [5.823, 4.786, 15.81], [4.099, 7.27, 15.171], [4.058, 1.884, 18.949], [2.931, 0.039, 19.147], [2.881, 6.873, 21.264], [1.935, 8.65, 19.548], [5.276, 5.12, 23.274], [9.506, 8.53, 19.192], [8.086, 5.124, 23.227], [3.115, 4.588, 15.648], [7.49, 3.756, 15.983], [0.351, 3.373, 21.462], [1.52, 6.913, 17.626], [0.352, 6.873, 21.461], [10.53, 8.623, 23.274], [9.382, 6.872, 22.854], [1.606, -0.154, 17.64], [6.886, 1.409, 19.65], [4.39, 5.858, 16.484], [9.59, 0.107, 14.374], [0.408, 8.662, 17.799], [4.13, 3.37, 22.852], [8.131, -0.128, 21.269], [9.513, 5.232, 19.049], [8.087, 1.624, 23.228], [8.133, 6.871, 21.269], [0.37, 1.668, 17.658], [1.751, 5.166, 19.73], [6.718, 1.623, 21.754], [4.66, 10.031, 18.282], [9.527, -0.112, 17.248], [9.435, 3.221, 17.226], [2.881, -0.127, 21.265], [5.603, -0.127, 21.461], [9.384, -0.129, 22.852], [0.352, -0.128, 21.457], [1.466, 5.124, 21.748], [2.881, 6.764, 19.112], [5.278, 1.622, 23.278], [6.719, 8.622, 21.751], [8.316, -0.102, 19.135], [5.605, 6.872, 21.46], [9.381, 3.372, 22.855], [8.087, 8.625, 23.226], [8.186, 6.706, 19.201], [2.878, 3.373, 21.267], [10.528, 5.123, 23.276], [8.29, 4.124, 14.186], [6.869, 8.63, 19.61], [2.97, 1.811, 13.426], [8.472, 5.464, 16.697], [7.212, 8.414, 13.876], [0.809, 1.605, 15.703], [0.265, 5.051, 16.96], [4.573, 8.723, 10.824], [8.232, 0.109, 15.897], [5.871, 8.696, 18.086], [4.878, 2.013, 16.105], [1.138, 5.232, 13.584], [6.83, 3.146, 17.852], [7.138, 9.561, 15.087], [1.449, 0.319, 14.12], [7.802, 6.936, 14.674], [9.425, 1.62, 19.235], [9.798, 2.578, 14.441], [6.148, 1.813, 11.995], [8.176, 5.691, 12.815]]}, "run_times": ["melt and quench of 2 cells with the learned potential PET-MAD, 64 runs (164 atoms): 1,995 to 9,779 s each on 4 vCPUs (AMD EPYC, Intel Xeon).", "r²SCAN relaxation, 128 runs (164 atoms): 112 to 1,323 s each on 16 vCPUs (AMD EPYC, Intel Xeon).", "HSE06 single point, 4 runs (164 atoms): 465 to 847 s each on 16 vCPUs (AMD EPYC, Intel Xeon)."]}